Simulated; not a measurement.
{"formula": "MgRhAuZn", "space_group": "Pmmm", "property": "optical response and colour of a metal", "method": {"name": "r²SCAN", "program": "dft", "known_error": "In our tests on 21 metals, its reflectance near 633 nm missed the measured one by 4 percentage points in the median, but by 19 to 28 in copper, TiN and AuAl₂, and in an earlier test by 38 in VN."}, "notes": ["The spectrum is that of independent particles, without local fields or spin–orbit coupling. The free electrons' damping isn't calculated, but taken as 0.1 eV. The transitions between bands are smeared by 0.1 eV, and their lifetimes, which would smooth peaks and dips, are left out.", "A reflectance is a flat surface's at normal incidence, and the colour is that of its mirror reflection in daylight. They and ε are means over polarisations. The film is free-standing and has that mean ε, and the sunlight is AM1.5G. The sphere is far smaller than the wavelength, and a value for a range is a mean over photon energy. The dip is the lowest clear local minimum from 390 to 750 nm, and its place is only rough.", "r²SCAN puts the filled d bands of Au too high, so any transitions from them begin too low, in a true metal by some tenths of an eV.", "The lowest plasmon is taken as the first energy at which ε₁ rises through zero with an ε₂ under 2, or under 5 if that zero is sharp."], "values": {"unscreened_plasma_energy_of_free_electrons_eV": 5.2, "least_unscreened_plasma_energy_over_polarisations_eV": 4.18, "polarisation_of_plasmon_and_onset": "along a", "lowest_plasmon_eV": null, "interband_onset_eV": null, "reflectance_percent": {"450 nm": 47, "550 nm": 51, "633 nm": 54, "650 nm": 54}, "permittivity_at_633_nm": {"ε1": -2.6, "ε2": 16}, "dip_in_reflectance": {"wavelength_nm": 460, "reflectance_percent": 46}, "interband_ε2": {"0.5 eV": 38, "0.75 eV": 33, "1 eV": 30, "1.25 eV": 25, "1.5 eV": 21, "2 eV": 16, "3 eV": 13, "5 eV": 5.5}, "plasmonic_quality_−ε1/ε2_at_633_nm": 0.16, "colour_CIELAB": {"L*": 76, "a*": 1, "b*": 4, "C*": 4}, "sunlight_absorbed_by_an_opaque_piece_percent": 40, "daylight_through_a_10_nm_film_percent": 29, "width_of_hyperbolic_range_eV": 0.0, "absorption_of_a_small_sphere_in_water_um2_per_um3": {"400 to 700 nm": 18, "700 to 1350 nm": 5.9}, "mean_interband_ε2_from_800_to_2500_nm": 29}, "structure": {"cell": {"a": 3.521, "b": 4.105, "c": 4.142}, "sites": [["Mg", "1a", 0, 0, 0], ["Rh", "1d", 0.5, 0, 0.5], ["Au", "1f", 0.5, 0.5, 0], ["Zn", "1g", 0, 0.5, 0.5]], "relaxed_in": "r²SCAN", "starting_structure": "a calculated one from the Alexandria database"}, "ground_state": {"method": "r²SCAN", "program": "dft", "energy_above_hull_meV_per_atom": 12, "magnetic_order": "none"}, "notes_on_the_results": {"notes": ["The free electrons' plasma energy is 5.20 eV (6.1 along a, 4.2 along b and 5.2 along c). The plasmon is given for light polarised along a, where the crystal conducts best. That polarisation's ε₁ first rises through zero at 2.39 eV, but with an ε₂ of 14 that is too damped to count as a plasmon. That polarisation has no plasmon up to 24 eV.", "For light polarised along a, the ε₂ of the transitions between bands is already over 1 at 0.3 eV, the lowest energy that is looked at, so no onset is given.", "The absorption of a small sphere of it in water has no strong, clear peak between 0.5 and 5 eV, but rises to 89 μm² per μm³ by 5 eV. The sphere's plasmon needs ε₁ near −3.5 and a small ε₂.", "From 2.40 eV to 3.40 eV, ε₁ is negative for one polarisation and positive for another, and that is the widest of several such stretches. But to count as hyperbolic it has to be larger in size than ε₂ in both, and no such range is 0.05 eV wide. Within that stretch it comes nearest at 2.60 eV, where ε is 1.8 + 14i along a, 0.77 + 12i along b and −1.5 + 12i along c."]}, "run_times": {"this_property": ["r²SCAN single point with independent-particle optics (4 atoms, 972 k-points, 55 bands, k·p interpolation between the k-points): 49 s on 4 vCPUs (AMD EPYC)."]}}